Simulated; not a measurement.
{"series": "A free film of monoclinic (P2₁/c) ZrO2 with (-111) faces, 3 layers of cations thick, at its crystal's own lattice, with both faces ended alike", "what_changes": "the ending", "about": "These values are gathered from the members' own records, and the series may have further members that aren't given here. A pair of members is compared in the methods that have both. The methods disagree on it if two put it in opposite orders, each by more than any stated margin, and it's otherwise too close to tell if one is within that margin. Signs are counted likewise. A percentage is null where the mean size is within the margin. Agreement between methods doesn't show that they're right.", "quantities": [{"quantity": "the film's gap, in eV", "methods_and_checks": [{"for": ["bare"], "about": "Single points, in VASP unless another code is named, on r²SCAN+rVV10 structures that the learned potential PET-MAD searched, at 0 K with static nuclei. One-shot HSE06 is HSE06's energy and levels on r²SCAN+rVV10's orbitals, without self-consistency. The crystals' ionisation energies in HSE06, one-shot or self-consistent, against 9 from photoemission on oxides and GaN: 7% off on average (our mark is 10%), and 3 are too large in size; the changes between them are 71% off (mark 50%), and 24 of 27 go the right way. This missed our marks. A search with twice the effort, from another seed, found a lower form, by over 0.02 J/m², in 0 of 40 bare films that keep their phase. The largest gain was 0.00 J/m², or 0% of their mean surface energy. The records give the forms so found, but a film with no such start may have missed as much. One-shot gaps are wider than self-consistent ones by 10% in TiO2, 32% in CeO2, and within 5% of them in our other compounds that had both."}, {"for": ["4 × (H2O taken up) on each face"], "about": "Single points, in VASP unless another code is named, on r²SCAN+rVV10 structures that the learned potential PET-MAD searched, at 0 K with static nuclei. One-shot HSE06 is HSE06's energy and levels on r²SCAN+rVV10's orbitals, without self-consistency. The crystals' ionisation energies in HSE06, one-shot or self-consistent, against 9 from photoemission on oxides and GaN: 7% off on average (our mark is 10%), and 3 are too large in size; the changes between them are 71% off (mark 50%), and 24 of 27 go the right way. This missed our marks. A search with twice the effort, from another seed, found a lower form, by over 0.02 J/m², in 3 of 34 films with an ending or moved ions that keep their phase. The largest gain was 0.09 J/m², or 8% of their mean surface energy. The records give the forms so found, but a film with no such start may have missed as much. With hydrogen on the faces, the levels depend on which of several nearly tied arrangements is lowest. In 33 of our first 94 watered films with several forms, those within 0.1 eV of each other differed by over 0.5 eV in the vacuum's step, and by up to 1.9 eV, or 30% of an ionisation energy. One-shot gaps are wider than self-consistent ones by 10% in TiO2, 32% in CeO2, and within 5% of them in our other compounds that had both."}, {"for": ["4 × (O replaced by 2 F) on each face"], "about": "Single points, in VASP unless another code is named, on r²SCAN+rVV10 structures that the learned potential PET-MAD searched, at 0 K with static nuclei. One-shot HSE06 is HSE06's energy and levels on r²SCAN+rVV10's orbitals, without self-consistency. The crystals' ionisation energies in HSE06, one-shot or self-consistent, against 9 from photoemission on oxides and GaN: 7% off on average (our mark is 10%), and 3 are too large in size; the changes between them are 71% off (mark 50%), and 24 of 27 go the right way. This missed our marks. A search with twice the effort, from another seed, found a lower form, by over 0.02 J/m², in 3 of 34 films with an ending or moved ions that keep their phase. The largest gain was 0.09 J/m², or 8% of their mean surface energy. The records give the forms so found, but a film with no such start may have missed as much. One-shot gaps are wider than self-consistent ones by 10% in TiO2, 32% in CeO2, and within 5% of them in our other compounds that had both."}], "members": [{"member": "bare", "r²SCAN+rVV10": 4.11, "one-shot HSE06": 5.3, "HSE06": 5.19}, {"member": "4 × (H2O taken up) on each face", "note": "Some of its molecules are on no cation, and its levels depend on how those are turned, so they aren't compared."}, {"member": "4 × (O replaced by 2 F) on each face", "r²SCAN+rVV10": 4.84, "one-shot HSE06": 6.08, "HSE06": 5.99}], "agreement": {"margin": 0.05, "all methods": {"on_each_member's_sign": {"agree": 2, "disagree": 0}, "on_each_pair's_order": {"agree": 1, "disagree": 0}}, "one-shot HSE06 against r²SCAN+rVV10": {"on_each_member's_sign": {"agree": 2, "disagree": 0}, "on_each_pair's_order": {"agree": 1, "disagree": 0}, "mean_difference": 1.21, "mean_absolute_difference_as_percent_of_the_mean_size": 27.2, "mean_absolute_difference_in_changes_between_members_as_percent_of_their_mean_size": 6.8}, "HSE06 against r²SCAN+rVV10": {"on_each_member's_sign": {"agree": 2, "disagree": 0}, "on_each_pair's_order": {"agree": 1, "disagree": 0}, "mean_difference": 1.12, "mean_absolute_difference_as_percent_of_the_mean_size": 24.9, "mean_absolute_difference_in_changes_between_members_as_percent_of_their_mean_size": 9.6}}}, {"quantity": "the crystal's ionisation energy through the film's faces, as their mean, in eV", "methods_and_checks": [{"for": ["bare"], "about": "Single points, in VASP unless another code is named, on r²SCAN+rVV10 structures that the learned potential PET-MAD searched, at 0 K with static nuclei. One-shot HSE06 is HSE06's energy and levels on r²SCAN+rVV10's orbitals, without self-consistency. The crystals' ionisation energies in HSE06, one-shot or self-consistent, against 9 from photoemission on oxides and GaN: 7% off on average (our mark is 10%), and 3 are too large in size; the changes between them are 71% off (mark 50%), and 24 of 27 go the right way. This missed our marks. A search with twice the effort, from another seed, found a lower form, by over 0.02 J/m², in 0 of 40 bare films that keep their phase. The largest gain was 0.00 J/m², or 0% of their mean surface energy. The records give the forms so found, but a film with no such start may have missed as much. One-shot gaps are wider than self-consistent ones by 10% in TiO2, 32% in CeO2, and within 5% of them in our other compounds that had both."}, {"for": ["4 × (H2O taken up) on each face"], "about": "Single points, in VASP unless another code is named, on r²SCAN+rVV10 structures that the learned potential PET-MAD searched, at 0 K with static nuclei. One-shot HSE06 is HSE06's energy and levels on r²SCAN+rVV10's orbitals, without self-consistency. The crystals' ionisation energies in HSE06, one-shot or self-consistent, against 9 from photoemission on oxides and GaN: 7% off on average (our mark is 10%), and 3 are too large in size; the changes between them are 71% off (mark 50%), and 24 of 27 go the right way. This missed our marks. A search with twice the effort, from another seed, found a lower form, by over 0.02 J/m², in 3 of 34 films with an ending or moved ions that keep their phase. The largest gain was 0.09 J/m², or 8% of their mean surface energy. The records give the forms so found, but a film with no such start may have missed as much. With hydrogen on the faces, the levels depend on which of several nearly tied arrangements is lowest. In 33 of our first 94 watered films with several forms, those within 0.1 eV of each other differed by over 0.5 eV in the vacuum's step, and by up to 1.9 eV, or 30% of an ionisation energy. One-shot gaps are wider than self-consistent ones by 10% in TiO2, 32% in CeO2, and within 5% of them in our other compounds that had both."}, {"for": ["4 × (O replaced by 2 F) on each face"], "about": "Single points, in VASP unless another code is named, on r²SCAN+rVV10 structures that the learned potential PET-MAD searched, at 0 K with static nuclei. One-shot HSE06 is HSE06's energy and levels on r²SCAN+rVV10's orbitals, without self-consistency. The crystals' ionisation energies in HSE06, one-shot or self-consistent, against 9 from photoemission on oxides and GaN: 7% off on average (our mark is 10%), and 3 are too large in size; the changes between them are 71% off (mark 50%), and 24 of 27 go the right way. This missed our marks. A search with twice the effort, from another seed, found a lower form, by over 0.02 J/m², in 3 of 34 films with an ending or moved ions that keep their phase. The largest gain was 0.09 J/m², or 8% of their mean surface energy. The records give the forms so found, but a film with no such start may have missed as much. One-shot gaps are wider than self-consistent ones by 10% in TiO2, 32% in CeO2, and within 5% of them in our other compounds that had both."}], "members": [{"member": "bare", "r²SCAN+rVV10": 7.15, "one-shot HSE06": 7.88, "HSE06": 7.85}, {"member": "4 × (H2O taken up) on each face", "note": "Some of its molecules are on no cation, and its levels depend on how those are turned, so they aren't compared."}, {"member": "4 × (O replaced by 2 F) on each face", "r²SCAN+rVV10": 9.51, "one-shot HSE06": 10.23, "HSE06": 10.37}], "agreement": {"margin": 0.05, "all methods": {"on_each_member's_sign": {"agree": 2, "disagree": 0}, "on_each_pair's_order": {"agree": 1, "disagree": 0}}, "one-shot HSE06 against r²SCAN+rVV10": {"on_each_member's_sign": {"agree": 2, "disagree": 0}, "on_each_pair's_order": {"agree": 1, "disagree": 0}, "mean_difference": 0.725, "mean_absolute_difference_as_percent_of_the_mean_size": 8.7, "mean_absolute_difference_in_changes_between_members_as_percent_of_their_mean_size": 0.4}, "HSE06 against r²SCAN+rVV10": {"on_each_member's_sign": {"agree": 2, "disagree": 0}, "on_each_pair's_order": {"agree": 1, "disagree": 0}, "mean_difference": 0.78, "mean_absolute_difference_as_percent_of_the_mean_size": 9.4, "mean_absolute_difference_in_changes_between_members_as_percent_of_their_mean_size": 6.8}}}, {"quantity": "the mean surface stress, in N/m", "methods_and_checks": [{"for": ["bare"], "about": "Single points, in VASP unless another code is named, on r²SCAN+rVV10 structures that the learned potential PET-MAD searched, at 0 K with static nuclei. One-shot HSE06 is HSE06's energy and levels on r²SCAN+rVV10's orbitals, without self-consistency. It hasn't been checked against measurements. A search with twice the effort, from another seed, found a lower form, by over 0.02 J/m², in 0 of 40 bare films that keep their phase. The largest gain was 0.00 J/m², or 0% of their mean surface energy. The records give the forms so found, but a film with no such start may have missed as much."}, {"for": ["4 × (H2O taken up) on each face", "4 × (O replaced by 2 F) on each face"], "about": "Single points, in VASP unless another code is named, on r²SCAN+rVV10 structures that the learned potential PET-MAD searched, at 0 K with static nuclei. One-shot HSE06 is HSE06's energy and levels on r²SCAN+rVV10's orbitals, without self-consistency. It hasn't been checked against measurements. A search with twice the effort, from another seed, found a lower form, by over 0.02 J/m², in 3 of 34 films with an ending or moved ions that keep their phase. The largest gain was 0.09 J/m², or 8% of their mean surface energy. The records give the forms so found, but a film with no such start may have missed as much."}], "members": [{"member": "bare", "r²SCAN+rVV10": 2.89}, {"member": "4 × (H2O taken up) on each face", "note": "Some of its molecules are on no cation, and its levels depend on how those are turned, so they aren't compared.", "r²SCAN+rVV10": 1.43}, {"member": "4 × (O replaced by 2 F) on each face", "r²SCAN+rVV10": -0.77}]}]}